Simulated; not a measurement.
{"formula": "CoSn6Sb", "space_group": "C2/m", "property": "plasma frequency and Fermi velocity", "method": {"name": "r²SCAN", "program": "The DFT code and BoltzTraP2 26.3.1", "known_error": "In our tests on 28 metals, its plasma frequencies missed the measured ones by 13% in the median and were mostly too high, most of all in the magnets Fe and FeSn, at 1.7 and 2.6 times the measured."}, "notes": ["BoltzTraP2 interpolated the bands from 2654 irreducible k-points. The sums over the Fermi surface are at 300 K, without spin–orbit coupling. The plasma frequency is Drude's, unscreened. All electrons are taken to have one mean free path λ, which isn't calculated. Correlations that make electrons heavier are left out.", "The remaining notes are on the crystal's structure and ground state.", "r²SCAN puts the magnetic metals Cr, Fe and Co too low in energy beside many of their compounds, so one that has been made can seem unstable, most of all where that element is among its competing phases. r²SCAN puts grey tin, the reference for Sn, about 0.1 eV per atom too far below white tin, the metal (against the real difference in Mehl et al., arXiv:2010.07168). So a metal's formation energy can be about 0.1 eV too high for each Sn atom, as our fit to measured intermetallics also finds, with a wide scatter. That changes its energy above the hull only where elemental Sn is a competing phase."], "structure": {"cell": {"a": 13.833, "b": 9.423, "c": 9.63, "beta": 134.6}, "sites": [["Co", "4e", 0.25, 0.25, 0], ["Sn", "4i", 0.1085, 0, 0.2378], ["Sn", "4i", 0.2028, 0, 0.043], ["Sn", "8j", 0.0346, 0.3418, 0.8848], ["Sn", "8j", 0.1447, 0.1588, 0.6762], ["Sb", "4f", 0.25, 0.25, 0.5]], "relaxed_in": "r²SCAN", "starting_structure": "a calculated one from the Alexandria database"}, "values": {"plasma_frequency_eV": 2.43, "rms_fermi_velocity_1e5_m_per_s": 4.3, "resistivity_times_mean_free_path_1e-16_ohm_m2": 39.6, "lowest_plasma_frequency_eV": 2.19, "highest_plasma_frequency_eV": 2.71, "resistivity_times_mean_free_path_along_best_axis_1e-16_ohm_m2": 31.8, "resistivity_times_mean_free_path_along_worst_axis_1e-16_ohm_m2": 45.9}, "ground_state": {"method": "r²SCAN", "program": "dft", "energy_above_hull_meV_per_atom": 158, "magnetic_order": "none"}, "notes_on_the_results": {"notes": ["The plasma frequency is 2.71 eV at 9° from the normal to the bc plane, 2.38 along b and 2.19 at 9° from c, with a root mean square of 2.43. On their own k-mesh, these sums have 0.34 states per eV and atom at the Fermi level.", "The resistivity times λ is 31.8 × 10⁻¹⁶ Ω m² at 16° from the normal to the bc plane, 44.6 along b and 45.9 at 16° from c, with a harmonic mean of 39.6."]}, "run_times": {"this_property": ["r²SCAN single point with band energies, 10 runs (16 atoms, 105 k-points): from 25 s (bands at 55 k-points) to 3.7 min (bands at 1,327 k-points) on 16 vCPUs (Intel Xeon), summing to 21 min.", "BoltzTraP2, band interpolation and Boltzmann transport, 5 runs (16 atoms, 7 bands): from 3 s (55 irreducible k-points) to 48 s (2,654 irreducible k-points) on 4 vCPUs (AMD EPYC), summing to 64 s.", "Together these used 5.6 vCPU-hours."]}}